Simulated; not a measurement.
{"formula": "BaEuHgTe3", "space_group": "Cmcm", "property": "Mössbauer parameters", "of": {"nucleus": "151Eu"}, "method": {"name": "r²SCAN+rVV10", "program": "dft", "known_error": "In our tests its isomer shifts missed 26 measured ones by 1.3 mm/s on average, of a range of 14."}, "notes": ["The parameters are for atoms at rest. Velocities are for the γ ray of 21.54 keV. The coupling is eQVzz, for the ground level's tabulated quadrupole moment Q of +903 mb (Stone, IAEA, INDC(NDS)-0833, 2021).", "The isomer shift is against EuF₃, from the density at the nucleus by a straight line that is fitted to the measured shifts of 26 sites. It spreads the shifts of Eu(II) about half as widely again as they are measured. For Eu(III) it has held only in oxides and a fluoride. Beside Cl and Br, r²SCAN left that ion partly divalent, and its shift 4 mm/s too low. We haven't compared this nucleus's calculated couplings with measured ones.", "Spin–orbit coupling is left out, which can move the gradients at and beside Eu, Hg and Te. In our tests it moved some heavy elements' by next to nothing, and Bi's in Bi₂Se₃ by over half.", "The gradients are those of the magnetic state, whose order, uneven filling of the orbitals or slight distortion can give a site a gradient or an asymmetry that the structure's symmetry forbids.", "In a metal, Eu that is really trivalent or of intermediate valence can come out too nearly divalent, with a shift that is several mm/s too low.", "The remaining notes are on the crystal's structure and ground state.", "r²SCAN can make the volume of a compound of divalent Eu 5% too small."], "caution": "The crystal's structure or ground state is in some doubt; see the notes after the results.", "values": {"sites": {"Eu": {"isomer_shift_mm_per_s": -11.9, "quadrupole_coupling_mm_per_s": -3.83, "Vzz_1e21_V_per_m2": -3.05, "asymmetry": 0.54, "Vzz_axis": "at 52° to its shortest bond (to Te)"}}}, "structure": {"cell": {"a": 4.627, "b": 15.202, "c": 11.932}, "sites": [["Ba", "4c", 0, 0.2445, 0.25], ["Eu", "4a", 0, 0, 0], ["Hg", "4c", 0, 0.5331, 0.25], ["Te", "4c", 0, 0.9167, 0.25], ["Te", "8f", 0, 0.3542, 0.5619]], "relaxed_in": "r²SCAN+rVV10", "starting_structure": "a calculated one from the Open Quantum Materials Database"}, "ground_state": {"method": "r²SCAN+rVV10", "program": "dft", "energy_above_hull_meV_per_atom": 10, "magnetic_order": "antiferromagnetic", "kind_of_order_is_decided_in_this_method": false}, "notes_on_the_results": {"notes": ["No hyperfine field is given, since in our tests at Eu and Gd its contact part was 3 to 8 times the whole measured field.", "The remaining notes are on the crystal's structure and ground state.", "The magnetic order is undecided, since the lowest states are too close to rank with confidence.", "r²SCAN puts europium's filled 4f states too high, which often closes a gap. In that functional the crystal's electrons nearly fill whole bands, so the real one may well be a semiconductor.", "Spin–orbit coupling takes the ground state's density of states at the Fermi level from 0.13 to 0.40 per eV per atom.", "r²SCAN+rVV10 can choose the wrong magnetic order in a metal."]}, "run_times": {"this_property": ["r²SCAN+rVV10 single point with electric field gradients, 2 runs (24 atoms, spin-polarised): 4.4 min (126 k-points) and 7.0 min (240 k-points) on 16 vCPUs (Intel Xeon)."]}}